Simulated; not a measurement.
{"formula": "Mg3Al14O24", "space_group": "Cm", "property": "lattice thermal conductivity", "of": {"temperature_K": 300}, "method": {"name": "the phonons' Boltzmann equation with three-phonon, four-phonon and isotope scattering, and wave-like tunnelling between branches, on forces from r²SCAN", "program": "The DFT code, phono3py 4.13 and FourPhonon 1.3, with our own scripts for the force constants", "known_error": "Our test against measurement left out runs that failed such a check."}, "notes": ["The crystal is taken as perfectly ordered, and any mixing of its elements on one kind of site, as in a solid solution, would usually lower the conductivity, and greatly if their masses differ widely.", "An element's sites are numbered in the order in which the structure lists them.", "Wavevectors q are in the reciprocal axes of the conventional cell.", "The remaining notes are on the crystal's structure and ground state.", "The gap in r²SCAN is typically 20 to 30% too narrow, by our tests."], "caution": "Some of these results are doubtful; see the notes after them.", "values": {"conductivity_W_per_m_K": null}, "structure": {"cell": {"a": 18.573, "b": 5.679, "c": 8.019, "beta": 114.62}, "sites": [["Mg", "2a", 0, 0, 0], ["Mg", "2a", 0.1724, 0, 0.4174], ["Mg", "2a", 0.5067, 0, 0.755], ["Al", "2a", 0.0913, 0, 0.7106], ["Al", "2a", 0.3333, 0, 0.3383], ["Al", "2a", 0.4166, 0, 0.0467], ["Al", "2a", 0.588, 0, 0.2076], ["Al", "2a", 0.668, 0, 0.672], ["Al", "2a", 0.752, 0, 0.3736], ["Al", "2a", 0.8396, 0, 0.0851], ["Al", "2a", 0.9195, 0, 0.5448], ["Al", "4b", 0.004, 0.2481, 0.3804], ["Al", "4b", 0.1732, 0.2453, 0.0374], ["Al", "4b", 0.3337, 0.242, 0.7231], ["O", "2a", 0.0773, 0, 0.462], ["O", "2a", 0.0963, 0, 0.953], ["O", "2a", 0.2467, 0, 0.1356], ["O", "2a", 0.2669, 0, 0.6333], ["O", "2a", 0.4134, 0, 0.8079], ["O", "2a", 0.4235, 0, 0.2989], ["O", "2a", 0.5816, 0, 0.4526], ["O", "2a", 0.5979, 0, 0.9872], ["O", "2a", 0.7517, 0, 0.1263], ["O", "2a", 0.7557, 0, 0.6238], ["O", "2a", 0.9064, 0, 0.7604], ["O", "2a", 0.9242, 0, 0.3048], ["O", "4b", 0.0005, 0.2216, 0.608], ["O", "4b", 0.0052, 0.2798, 0.151], ["O", "4b", 0.1614, 0.2519, 0.7937], ["O", "4b", 0.1711, 0.2807, 0.279], ["O", "4b", 0.3358, 0.2706, 0.4615], ["O", "4b", 0.3471, 0.2528, 0.9654]], "relaxed_in": "r²SCAN", "starting_structure": "a calculated one from the Materials Project"}, "ground_state": {"method": "r²SCAN", "program": "dft", "energy_above_hull_meV_per_atom": 21, "magnetic_order": "none"}, "notes_on_the_results": {"notes": ["The conductivity isn't settled, since the mesh of phonons is too coarse for it.", "The solution itself came to 20.6 W/(m K), as a mean over directions. That and the figures below may be far off, and count as no values. The force constants were fitted to the forces in 142 randomly displaced supercells, with Born charges found by perturbation theory with r²SCAN.", "By direction, the solution came to 19.7 W/(m K) along a, 23.0 along b and 18.3 along c, and its principal values are 18.2, 20.8 and 23.0. The lowest lies 15° from c.", "The heat capacity is 2.86 MJ/(m³ K). In displacements as large as classical thermal motion's, the cubic forces are 12% of the harmonic ones. The strongest bonds set that figure, which says little of a loosely held atom. Over all the modes, most of which carry little heat, the phonons' widths are on average 0.9% of their frequencies. Four-phonon collisions make 2% of the scattering of those that carry the heat.", "Half of the heat is carried by phonons below 93 cm⁻¹, and nine tenths below 187, in a spectrum that reaches 915. Half is carried by free paths of over 130 nm, in modes that hold 0.49% of the heat capacity. Half is carried by phonons that are faster than 5.9 km/s, and half by those that live longer than 20 ps. These medians follow whichever modes still carry the heat, so more scattering can raise them.", "By frequency, 8% of the heat is carried below 50 cm⁻¹, and from there, in steps of 25 cm⁻¹, the shares are 7, 39, 15, 11, 8, 5, 2 and 1%, with 5% above 250. By branch, counted from the lowest at each wavevector, the first 6 carry 23, 41, 16, 4, 4 and 3%, and the other 117 together 9%.", "These are the 8 modes with the largest shares of the heat on this mesh of 90 wavevectors, each with its number of equivalent wavevectors, its frequency, speed and lifetime, and their joint share: branch 2 at q = (1/3, 0, 0), ×2, 42 cm⁻¹, 6.3 km/s, 150 ps, 6.5%; branch 2 at q = (1/3, 1/5, 0), ×4, 88 cm⁻¹, 6.3 km/s, 38 ps, 6.0%; branch 3 at q = (1/3, 0, 0), ×2, 66 cm⁻¹, 9.8 km/s, 51 ps, 5.2%; branch 2 at q = (0, 1/5, 0), ×2, 78 cm⁻¹, 6.5 km/s, 50 ps, 5.2%; branch 1 at q = (1/3, 1/5, 0), ×4, 76 cm⁻¹, 6.6 km/s, 28 ps, 4.9%; branch 2 at q = (1/3, 0, −1/3), ×2, 90 cm⁻¹, 6.1 km/s, 36 ps, 4.1%; branch 1 at q = (1/3, 0, −1/3), ×2, 87 cm⁻¹, 6.0 km/s, 37 ps, 3.9%; branch 3 at q = (1/3, 1/5, 0), ×4, 127 cm⁻¹, 9.3 km/s, 11 ps, 3.6%. The modes nearest Γ also stand for the longer waves that the mesh misses, so their shares, and those of the lowest frequencies, depend on the mesh.", "It would be 2% higher without four-phonon scattering, the same with one isotope of each element, and the same by relaxation times. Tunnelling between modes gives 5% of it, or 0.96 W/(m K), which is left out of the shares of the heat above. Our own correction for the longest sound waves, which phono3py's mesh samples poorly, gives 18% of the conductivity. In grains of 100 nm, whose walls scatter every phonon, it is 9.76 W/(m K), or 47% as much. That includes 0.98 W/(m K) of tunnelling, which was calculated again with the walls' scattering added to the modes' widths. Of the heat in those grains, tunnelling aside, half is carried below 126 cm⁻¹ and nine tenths below 254, and the lowest three branches carry 64%. With tunnelling, the conductivity within such a grain is 8.25 W/(m K) along a, 11.8 along b and 8.85 along c. Tunnelling isn't calculated again for the mean values without four-phonon scattering and with one isotope of each element, but is held at 0.96 W/(m K).", "By the fitted force constants, the lowest optical mode at Γ is 156 cm⁻¹, moving the atoms mostly along b, with 49% of its kinetic energy on Al (12% on Al11) and 48% on O (11% on O18); and the lowest mode of the waves that double the cell, at the zone-boundary point q = (1, 0, 0), is 83 cm⁻¹, moving the atoms mostly along b, with 45% of its kinetic energy on O, 44% on Al (11% on Al9) and 10% on Mg. A mode can be low because its atoms are heavy, so these shares needn't show which atom is held most loosely.", "A separate calculation of its harmonic spectrum, by frozen waves, found no imaginary mode at its own wavevectors."]}, "run_times": {"this_property": ["Drawing of randomly displaced supercells: 12 s on 4 vCPUs (Intel Xeon).", "r²SCAN single point, 92 runs: from 17 s (123 atoms, 2 k-points) to 3.2 min (205 atoms, 2 k-points) on 4 vCPUs, summing to 87 min.", "r²SCAN single point, 48 runs: from 8 s (123 atoms, 4 k-points) to 33 s (205 atoms, 4 k-points) on 16 vCPUs, summing to 16 min.", "r²SCAN single point, 6 runs: from 3 s (164 atoms, 4 k-points) to 4 s (205 atoms, 6 k-points) on one H100 GPU, summing to 19 s.", "r²SCAN DFPT permittivity and Born charges with their ground state (41 atoms, 24 k-points, further k-points of its own for the field's response): 80 s on 4 vCPUs (Intel Xeon 6975P-C).", "phono3py and FourPhonon, phonon Boltzmann transport with three-phonon scattering and randomly sampled four-phonon processes, after a fit of force constants to given forces (41 atoms, 90 three-phonon q-points): 69 min on 16 vCPUs (Intel Xeon).", "Together these used 29 vCPU-hours and 19 s of an H100."]}}